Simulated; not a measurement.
{"formula": "Tl2TaSCl5", "space_group": "I4mm", "property": "effective masses", "method": {"name": "r²SCAN+rVV10 without spin–orbit coupling or phonons, as the bare bands' conductivity masses, averaged over each edge's carriers at 300 K", "program": "The DFT code and BoltzTraP2 26.3.1", "known_error": "In our tests against HSE06 with spin–orbit coupling, r²SCAN's mean masses were 8% off for the electrons of 12 semiconductors and 13% off for the holes of nine, which were mostly too light."}, "notes": ["A carrier's mass is the harmonic mean over directions.", "The distance to the next band is the least at one k-point, among the states within 0.1 eV of the edge.", "Spin–orbit coupling on its heavy atoms can change the masses markedly.", "Coordinates of k are in the reciprocal axes of the conventional cell.", "The remaining notes are on the crystal's structure and ground state.", "The gap of a halide in r²SCAN+rVV10 is typically 25 to 35% too narrow, by our tests."], "values": {"electron_mass_mₑ": 1.5, "electron_masses_by_direction_mₑ": {"in the ab plane": 1.1, "along c": 9.5}, "electron_density_of_states_mass_mₑ": 2.1, "effective_density_of_conduction_states_at_300_K_per_cm3": 7.4e+19, "conduction_bottom_at": "Γ", "distance_to_the_next_conduction_band_eV": 0.29, "hole_mass_mₑ": 1.1, "hole_masses_by_direction_mₑ": {"in the ab plane": 0.86, "along c": 2.9}, "hole_density_of_states_mass_mₑ": 1.8, "effective_density_of_valence_states_at_300_K_per_cm3": 6.2e+19, "valence_top_at": "zone-boundary point k = (0.5, 0.5, 0)", "distance_to_the_next_valence_band_eV": 0.01}, "structure": {"cell": {"a": 6.771, "c": 10.273}, "sites": [["Tl", "4b", 0, 0.5, 0], ["Ta", "2a", 0, 0, 0.2324], ["S", "2a", 0, 0, 0.0171], ["Cl", "2a", 0, 0, 0.4867], ["Cl", "8c", 0.2474, 0.2474, 0.2584]], "relaxed_in": "r²SCAN+rVV10", "starting_structure": "a calculated one from the Alexandria database"}, "ground_state": {"method": "r²SCAN+rVV10", "program": "dft", "energy_above_hull_meV_per_atom": 0, "magnetic_order": "none"}, "run_times": {"this_property": ["r²SCAN+rVV10 single point with band energies, 2 runs (9 atoms, 75 k-points): 11 s (bands at 6 k-points) and 17 s (bands at 30 k-points) on 4 vCPUs (Intel Xeon).", "r²SCAN+rVV10 single point with band energies, 4 runs (9 atoms, 75 k-points): from 11 s (bands at 250 k-points) to 33 s (bands at 320 k-points) on 16 vCPUs, summing to 93 s.", "BoltzTraP2, band interpolation and Boltzmann transport (9 atoms, 5 bands, 414 irreducible k-points): 13 s on 4 vCPUs (AMD EPYC).", "Together these used 28 vCPU-minutes."]}}